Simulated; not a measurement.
{"formula": "CaTiN2", "space_group": "Pmmn", "property": "surface energy and band edges", "of": {"face": "(0 0 1)", "termination": "Ca, with N at 0.10 Å beneath it as cut"}, "method": {"name": "r²SCAN on a slab, with HSE06 for the band edges that are marked so", "program": "dft", "known_error": "In our tests on ten faces, ionisation energies were on average 0.4 eV off in HSE06 and 0.8 in r²SCAN, and up to 1.1 and 1.7 too low (MgO), and seven faces' affinities 0.3 and 0.4 eV off on average, and up to 0.9 and 1.2; the surface energy is untested."}, "notes": ["The cut breaks 14.1 Ca–N (2.37 Å) bonds per nm², for the two new faces together.", "The slab is bare and stoichiometric. A learned potential (PET-OMat) chose its cut and starting positions, from which r²SCAN relaxed it, with its middle held. A reconstruction may have been missed."], "structure": {"origin_choice": 2, "cell": {"a": 3.633, "b": 3.905, "c": 7.53}, "sites": [["Ca", "2a", 0.25, 0.25, 0.1503], ["Ti", "2a", 0.25, 0.25, 0.5926], ["N", "2a", 0.25, 0.25, 0.8362], ["N", "2b", 0.25, 0.75, 0.5248]], "relaxed_in": "r²SCAN", "starting_structure": "a measured one from the Crystallography Open Database", "slab": {"atoms": 24, "thickness_A": 22.6, "surface_cell": {"a": 3.63, "b": 3.9, "gamma": 90.0}}}, "values": {"surface_energy_J_per_m2": 1.07, "ionisation_energy_eV": 3.13, "electron_affinity_eV": 2.04, "ionisation_energy_hse06_eV": 3.46, "electron_affinity_hse06_eV": 1.62, "gap_at_face_eV": 1.09, "tensile_surface_stress_averaged_over_directions_N_per_m": 2.3, "outer_atoms_move_out_from_slab_middle_A": {"Ca": -0.03}}, "ground_state": {"method": "r²SCAN", "program": "dft", "energy_above_hull_meV_per_atom": 0, "magnetic_order": "none"}, "notes_on_the_results": {"notes": ["The remaining notes are on the crystal's structure and ground state.", "At its size, the gap in r²SCAN is typically 20 to 40% too narrow, by our tests, and can be under half the real one."]}, "run_times": {"this_property": ["The learned potential PET-OMat, first guess at the structure, which DFT may not use (8 atoms): 9 s on 4 vCPUs (Intel Xeon).", "The learned potential PET-OMat, screening and relaxations of candidate slabs, 3 runs (at most 128 atoms): from 30 s (1 face) to 4.0 min (14 faces) on 16 vCPUs, summing to 5.1 min.", "r²SCAN relaxation in a fixed cell (16 atoms, 25 k-points, cell with vacuum, 4 steps): 20 s on 4 vCPUs (Intel Xeon Platinum 8488C).", "r²SCAN relaxation in a fixed cell, 5 runs (cell with vacuum): from 11 s (24 atoms, 15 k-points, 5 steps) to 26 s (40 atoms, 15 k-points, 5 steps) on 16 vCPUs, summing to 89 s.", "r²SCAN single point, 10 runs: from 4 s (8 atoms, 126 k-points) to 33 s (24 atoms, 36 k-points, cell with vacuum) on 4 vCPUs, summing to 2.7 min.", "r²SCAN single point, 2 runs (40 atoms, 18 k-points, cell with vacuum): 17 to 27 s each on 16 vCPUs (AMD EPYC).", "r²SCAN single point with band energies, 3 runs (cell with vacuum): from 22 s (24 atoms, 36 k-points, bands at 39 k-points) to 31 s (40 atoms, 18 k-points, bands at 26 k-points) on 16 vCPUs (AMD EPYC), summing to 82 s.", "r²SCAN single point with band energies, 2 runs (8 atoms, bands at 1 k-point): 6 s (128 k-points) and 6 s (64 k-points) on 4 vCPUs (AMD EPYC).", "HSE06 single point with band energies (8 atoms, 128 k-points, bands at 2 k-points): 14 s on 16 vCPUs (Intel Xeon).", "HSE06 single point, 3 runs (cell with vacuum): from 51 s (16 atoms, 16 k-points) to 3.6 min (24 atoms, 8 k-points) on 16 vCPUs (AMD EPYC), summing to 7.1 min.", "Together these used 4.5 vCPU-hours.", "These runs were for 3 cuts of its faces together."]}}